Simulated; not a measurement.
{"formula": "TaMo5", "space_group": "C2/m", "property": "optical response and colour of a metal", "method": {"name": "r²SCAN", "program": "dft", "known_error": "In our tests on 21 metals, its reflectance near 633 nm missed the measured one by 4 percentage points in the median, but by 19 to 28 in copper, TiN and AuAl₂, and in an earlier test by 38 in VN."}, "notes": ["The spectrum is that of independent particles, without local fields or spin–orbit coupling. The free electrons' damping isn't calculated, but taken as 0.1 eV. The transitions between bands are smeared by 0.1 eV, and their lifetimes, which would smooth peaks and dips, are left out.", "A reflectance is a flat surface's at normal incidence, and the colour is that of its mirror reflection in daylight. They and ε are means over polarisations. The film is free-standing and has that mean ε, and the sunlight is AM1.5G. The sphere is far smaller than the wavelength, and a value for a range is a mean over photon energy.", "The lowest plasmon is taken as the first energy at which ε₁ rises through zero with an ε₂ under 2, or under 5 if that zero is sharp. The strongest peak of energy loss can lie far higher. Over 8 eV ε₁ often grazes zero, so the plasmon can be many eV wide, and another zero could have counted. Its energy hasn't been tested against measurement."], "values": {"unscreened_plasma_energy_of_free_electrons_eV": 7.26, "least_unscreened_plasma_energy_over_polarisations_eV": 7.1, "polarisation_of_plasmon_and_onset": "none, as they are those of the mean ε", "lowest_plasmon_eV": 11.06, "interband_onset_eV": null, "reflectance_percent": {"450 nm": 59, "550 nm": 58, "633 nm": 60, "650 nm": 61}, "permittivity_at_633_nm": {"ε1": -0.6, "ε2": 29}, "interband_ε2": {"0.5 eV": 39, "0.75 eV": 26, "1 eV": 28, "1.25 eV": 31, "1.5 eV": 31, "2 eV": 28, "3 eV": 24, "5 eV": 20}, "plasmonic_quality_−ε1/ε2_at_633_nm": 0.02, "colour_CIELAB": {"L*": 81, "a*": 2, "b*": -1, "C*": 2}, "sunlight_absorbed_by_an_opaque_piece_percent": 34, "daylight_through_a_10_nm_film_percent": 15, "width_of_hyperbolic_range_eV": 0.0, "absorption_of_a_small_sphere_in_water_um2_per_um3": {"400 to 700 nm": 9.4, "700 to 1350 nm": 4.1}, "mean_interband_ε2_from_800_to_2500_nm": 30}, "structure": {"cell": {"a": 10.034, "b": 3.172, "c": 6.347, "beta": 108.4}, "sites": [["Ta", "2a", 0, 0, 0], ["Mo", "2c", 0, 0, 0.5], ["Mo", "4i", 0.3309, 0, 0.6626], ["Mo", "4i", 0.3319, 0, 0.1691]], "relaxed_in": "r²SCAN", "starting_structure": "a calculated one from the Alexandria database"}, "ground_state": {"method": "r²SCAN", "program": "dft", "energy_above_hull_meV_per_atom": 1, "magnetic_order": "none"}, "notes_on_the_results": {"notes": ["The free electrons' plasma energy is 7.26 eV (7.4 along b, 7.3 at 33° from c and 7.1 at 15° from a). The mean ε₁ first rises through zero at 2.04 eV, but with an ε₂ of 28 that is too damped to count as a plasmon. The lowest zero that is sharp, or has little loss, is the plasmon at 11.06 eV.", "The mean ε₂ of the transitions between bands is already over 1 at 0.3 eV, the lowest energy that is looked at, so no onset is given. A clear window, in which it stays under 1 just above the plasmon, is looked for only where the plasmon lies under 5 eV.", "The absorption of a small sphere of it in water has no strong, clear peak between 0.5 and 5 eV, but rises to 23 μm² per μm³ by 5 eV. The sphere's plasmon needs ε₁ near −3.5 and a small ε₂.", "From 3.50 eV to 4.24 eV, ε₁ is negative for one polarisation and positive for another, and that is the widest of several such stretches. But to count as hyperbolic it has to be larger in size than ε₂ in both, and no such range is 0.05 eV wide. Within that stretch it comes nearest at 4.04 eV, where ε is −1.6 + 22i along b and 1.4 + 22i nearly perpendicular to the ab plane."]}, "run_times": {"this_property": ["r²SCAN single point with independent-particle optics (6 atoms, 768 k-points, 60 empty bands): 46 min on 4 vCPUs (AMD EPYC)."]}}